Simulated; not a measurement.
{"reaction": "GaCl2(NEt2) → GaCl2 + NEt2", "what": "Loss of NEt2 from dichloro(diethylamido)gallium as a radical, in the gas", "ligands": {"NEt2": "diethylamido"}, "about": "Each species is calculated as one uncharged molecule in vacuum, in its lowest form found, whatever its form in a real solid, liquid or vapour. Molecules are chosen to fill series, and some have never been made.", "series": ["Loss of NEt2 from MCl2(NEt2) as a radical, in the gas", "Loss of X from GaCl2X as a radical, in the gas", "Loss of NEt2 from Ga(NEt2)Z2 as a radical, in the gas"], "method": {"program": "The DFT code, in Gaussian basis sets, with all electrons and scalar relativity (X2C).", "structures": "Shapes, conformers and spins were searched with the learned potential OrbMol-v2. The lowest few of each spin were then relaxed in PBE0-D3(BJ), which also gave the harmonic vibrations. That used x2c-TZVPPall on C and H, and the energies' basis on other atoms.", "energies": "Single points on those structures, each with a search for lower electronic states, in x2c-TZVPPall (quadruple zeta from K on) with added diffuse functions, and with no counterpoise correction. Open shells are unrestricted, and so is a singlet where that lowers it. Each species has the spin that is lowest in ωB97M-V, which is the main method. ωB97M(2) is a double hybrid.", "CCSD(T)": "On restricted Hartree–Fock orbitals, in x2c-TZVPPall, plus MP2's change on going to x2c-QZVPPall with added diffuse functions. Hf to Hg instead have cc-pwCVTZ-PP and cc-pwCVQZ-PP, with core potentials. The valence is correlated, with any shells just under it, and the rest is frozen. It isn't extrapolated to a complete basis.", "thermal_terms": "An ideal gas at 1 bar, of rigid rotors with PBE0-D3(BJ)'s unscaled harmonic vibrations. The entropy of modes under about 100 cm⁻¹ is damped by Grimme's formula. Only one conformer counts, so entropies and free energies of floppy molecules are rough. All the methods share these terms, and the spin–orbit shift.", "charges_and_bond_orders": "Intrinsic charges and spin populations come from the DFT code's own form of intrinsic atomic orbitals, and bond orders are Wiberg–Mayer indices in similar orbitals.", "spin_orbit_coupling": "Only degenerate radicals' first-order lowering is counted, from their PBE0 orbitals, or for a free atom from the DFT code's built-in PBE atom."}, "check_against_measurements": "This reaction counts as unchecked, as the check had too few cases like it. On 36 measured main-group bond enthalpies (nearly all to H, halogens or alkyls, and none of them to Ga or In), ωB97M-V is off by a mean of 10 kJ/mol (3.1%), and passes the marks that were set beforehand.", "check_of_the_search": "Of 139 random reactions that were searched again, with 2.5 times the effort and other random starts, 0 of 263 species and 2 of 32 saddles came out over 4 kJ/mol lower. The largest fall in a barrier was 41 kJ/mol (13%). The reaction enthalpies moved by a mean of 0.1 kJ/mol (0.04%). That leaves out 1 whose repeat hadn't ended.", "products_less_reactants": {"enthalpy_at_298_K_kJ_per_mol": {"ωB97M-V": 302.8, "PBE0-D3(BJ)": 290.7, "r²SCAN-D4": 279.3, "ωB97M(2)": 317.4, "CCSD(T)": 322.4}, "agreement": "The 5 values agree on its sign. They span 43 kJ/mol, or 14% of ωB97M-V's.", "its_parts_kJ_per_mol": {"ωB97M-V electronic energy": 316.1, "spin–orbit shift": 0.0, "PBE0-D3(BJ) zero-point energy": -14.4, "heating to 298 K": 1.1}, "PBE0-D3(BJ)_entropy_at_298_K_J_per_mol_K": 189, "ωB97M-V_Gibbs_energy_at_1_bar_kJ_per_mol": {"298 K": 247, "500 K": 207, "700 K": 167}, "D3(BJ)_dispersion's_part_of_PBE0's_value_kJ_per_mol": 15.8}, "the_broken_bond_in_PBE0-D3(BJ)": {"ligand": "NEt2", "distances_Å": {"Ga–N": 1.786}, "bond_order": 1.01, "relaxed_force_constant_N_per_m": 414, "ligand's_intrinsic_charge_e": -0.22, "ligand's_Bader_charge_e": -0.45, "electronic_energy_to_part_the_unrelaxed_fragments_kJ_per_mol": 322, "their_relaxation_afterwards_kJ_per_mol": {"the rest": -2, "the ligand": -18}}, "ceilings_on_the_rate": {"method": "A rough ceiling, as no path was searched: the equilibrium constant, times the rate at which the two products would rejoin if every collision of hard spheres 5 Å across did so, and at most kT/h. A barrier to rejoining, a change of spin or the need to line up makes the real rate lower, perhaps by powers of ten. It's the forward rate alone, in the high-pressure limit, so a small molecule at a reactor's pressure can be far slower, and a surface far faster. The rates aren't checked against measurements, and an error of 10 kJ/mol changes one 8-fold at 300 °C. The methods share their entropies, whose error can be tenfold too, and isn't in the spread.", "200 °C": {"log10_of_the_rate_per_s": {"ωB97M-V": -13.6, "PBE0-D3(BJ)": -12.3, "r²SCAN-D4": -11.0, "ωB97M(2)": -15.3, "CCSD(T)": -15.8}, "spread_across_methods_in_powers_of_ten": 4.8, "in_ωB97M-V": {"set_by": "the products' parting", "ΔH_kJ_per_mol": 301, "log10_of_the_prefactor_of_exp(−ΔH/RT)_per_s": 19.6}}, "300 °C": {"log10_of_the_rate_per_s": {"ωB97M-V": -7.8, "PBE0-D3(BJ)": -6.7, "r²SCAN-D4": -5.7, "ωB97M(2)": -9.1, "CCSD(T)": -9.6}, "spread_across_methods_in_powers_of_ten": 3.9, "in_ωB97M-V": {"set_by": "the products' parting", "ΔH_kJ_per_mol": 300, "log10_of_the_prefactor_of_exp(−ΔH/RT)_per_s": 19.6}}, "400 °C": {"log10_of_the_rate_per_s": {"ωB97M-V": -3.7, "PBE0-D3(BJ)": -2.8, "r²SCAN-D4": -1.9, "ωB97M(2)": -4.8, "CCSD(T)": -5.2}, "spread_across_methods_in_powers_of_ten": 3.3, "in_ωB97M-V": {"set_by": "the products' parting", "ΔH_kJ_per_mol": 299, "log10_of_the_prefactor_of_exp(−ΔH/RT)_per_s": 19.5}}}, "species": [{"species": "GaCl2(NEt2)", "name": "dichloro(diethylamido)gallium", "formula": "C4H10Cl2GaN", "spin": "singlet", "starts_relaxed": {"by the learned potential": 32, "by DFT, until clearly higher": 3}, "in_PBE0-D3(BJ)": {"bonds_to_the_centre": [{"ligand": "Cl", "count": 2, "distances_Å": {"Ga–Cl": 2.12}, "bond_order": 0.97, "relaxed_force_constant_N_per_m": 250, "ligand's_intrinsic_charge_e": -0.31}, {"ligand": "NEt2", "count": 1, "distances_Å": {"Ga–N": 1.786}, "bond_order": 1.01, "relaxed_force_constant_N_per_m": 414, "ligand's_intrinsic_charge_e": -0.22}], "angles_degrees": {"Cl–Ga–Cl": [119], "Cl–Ga–N": [121]}, "centre's_charge_e": {"intrinsic": 0.84, "Bader": 1.61}, "dipole_moment_D": 2.96, "highest_filled_level_eV": -6.85, "orbital_gap_eV": 5.74, "zero_point_energy_kJ_per_mol": 372.2, "entropy_at_298_K_J_per_mol_K": 450, "strongest_harmonic_infrared_bands_[cm⁻¹,km/mol]": [[447, 89], [1058, 68], [1223, 98], [3025, 64], [3128, 110]], "atoms_Å": "Ga 0.000 0.000 0.000; Cl -0.185 1.971 -0.758; Cl 0.972 -0.283 1.863; C -0.394 -1.609 -3.375; C -1.285 -1.225 -2.205; N -0.648 -1.392 -0.912; C -0.564 -2.747 -0.396; C -1.871 -3.256 0.188; H 0.492 -0.973 -3.405; H -0.064 -2.647 -3.306; H -0.930 -1.493 -4.320; H -1.591 -0.182 -2.315; H -2.209 -1.815 -2.233; H 0.211 -2.783 0.373; H -0.227 -3.417 -1.195; H -2.676 -3.237 -0.548; H -1.761 -4.286 0.533; H -2.175 -2.642 1.038"}}, {"species": "GaCl2", "name": "gallium dichloride", "formula": "Cl2Ga", "spin": "doublet", "⟨S²⟩_in_ωB97M-V": 0.754, "starts_relaxed": {"by the learned potential": 8, "by DFT, until clearly higher": 3}, "in_PBE0-D3(BJ)": {"bonds_to_the_centre": [{"ligand": "Cl", "count": 2, "distances_Å": {"Ga–Cl": 2.154}, "bond_order": 1.04, "relaxed_force_constant_N_per_m": 208, "ligand's_intrinsic_charge_e": -0.29}], "angles_degrees": {"Cl–Ga–Cl": [119]}, "centre's_charge_e": {"intrinsic": 0.58, "Bader": 1.1}, "centre's_intrinsic_spin_population": 0.69, "dipole_moment_D": 1.74, "highest_filled_level_eV": -7.15, "orbital_gap_eV": 2.98, "zero_point_energy_kJ_per_mol": 5.3, "entropy_at_298_K_J_per_mol_K": 302, "strongest_harmonic_infrared_bands_[cm⁻¹,km/mol]": [[113, 4], [363, 22], [412, 102]], "atoms_Å": "Ga 0.000 0.000 0.000; Cl -2.016 -0.518 0.554; Cl 1.107 -1.304 -1.309"}}, {"species": "NEt2", "name": "diethylaminyl radical", "formula": "C4H10N", "smiles": "CC[N]CC", "spin": "doublet", "⟨S²⟩_in_ωB97M-V": 0.754}], "run_times": ["search over shapes, conformers and spins, with the learned potential OrbMol-v2, 3 runs (3 to 18 atoms): 12 to 145 s each on 4 vCPUs (AMD EPYC).", "PBE0-D3(BJ) relaxations and vibrations, in the DFT code (18 atoms): 371 s on 8 vCPUs (AMD EPYC).", "single points in four functionals, with PBE0's charges and bond orders, in the DFT code (18 atoms): 128 s on 8 vCPUs (AMD EPYC).", "PBE0-D3(BJ) relaxations and vibrations, in the DFT code, 2 runs (3 to 15 atoms): 48 to 71 s each on 4 vCPUs (AMD EPYC).", "single points in four functionals, with PBE0's charges and bond orders, in the DFT code, 2 runs (3 to 15 atoms): 21 to 64 s each on 4 vCPUs (AMD EPYC).", "CCSD(T) in a triple-zeta basis, and MP2 in a quadruple-zeta one, in the DFT code, 2 runs (15 to 18 atoms): 129 to 398 s each on 16 vCPUs (AMD EPYC).", "CCSD(T) in a triple-zeta basis, and MP2 in a quadruple-zeta one, in the DFT code (3 atoms): 15 s on 4 vCPUs (AMD EPYC).", "PBE0-D3(BJ) single points of the two unrelaxed fragments, in the DFT code (15 atoms): 13 s on 4 vCPUs (AMD EPYC)."]}